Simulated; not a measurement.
{"material": "amorphous In₅₁Ga₃₉Zn₁₀ oxide", "family": "amorphous oxide semiconductors", "design": {"base": "In", "second": "Zn", "second_percent": 10, "third": "Ga", "third_percent": 39, "fourth": null, "fourth_percent": 0}, "nominal_atomic_percent": {"Ga": 15.92, "In": 20.82, "O": 59.18, "Zn": 4.08}, "method": "One cell of this glass, which learned potentials quenched from the melt and DFT then relaxed. One cell's values scatter about the glass's. Springs kept the hot anions from pairing. So fast a quench leaves more disorder than a real glass has, and the composition may really crystallise or unmix. VASP then calculated the cells in r²SCAN+rVV10 at one k-point, without spin. A cell counts as relaxed if no force is over 0.15 eV/Å. A learned potential proposes how the ions follow a strain or a field, and directions in which it slides are pinned. That can leave one cell's modulus a fifth too high. The moduli are Voigt's averages, an upper bound. Neighbours are counted within 1.32 times the cation's usual distance to its three nearest anions, and their means are over the cations. The mean bond length averages each kind of bond's median. The formation energy is from the elements' crystals and molecules, whose runs had their own cutoff and k-meshes, with no correction. The electrons' responses are plain r²SCAN's. ε∞ is from our DFT code, by perturbation theory on a 3×3×3 mesh, with the cells as VASP had relaxed them. The ions' part of κ is VASP's, with Born charges from a finite field at one k-point. The spectrum is VASP's, of independent electrons on a 3×3×3 mesh, with the empty bands raised by HSE06's shift. Tauc's line is fitted where α is 30,000 to 200,000 per cm, and no gap is given where it ends well below the cells' lowest transitions. The index is at 633 nm, from our DFT code's ε∞, with that spectrum's dispersion.", "check_against_measurements": {"summary": "Against measurements on dense films and bulk glasses of oxides and oxynitrides, this method's mean error, and its root-mean-square error in a change, were: density 1% low and 5% (45 cases); Young's modulus 18% low and 21% (29 cases); index 1% high and 3% (34 cases); dielectric constant κ 3% low and 37% (76 cases); Tauc gap 13% low and 23% (31 cases, and 1 with no value). Over amorphous materials of all sorts, they were 1% high and 2% for 50 bond lengths, and 1% high and 13% for 53 coordination numbers. No formation energy or thermal conductivity was compared. Those cases had ε∞ from VASP's finite field at one k-point, so the index and κ with our DFT code's ε∞ haven't been compared with measurements.", "properties": {"density": {"bar": "met", "least_change_taken_as_resolved": "12%"}, "Young's modulus": {"bar": "missed, with an error in a change of 21% (23% among films), against a bar of 11% and 64% for predicting no change", "least_change_taken_as_resolved": "26%"}, "refractive index": {"bar": "missed, with an error in a change of 4.1% among films, against a bar of 3.5% and 19% for predicting no change", "least_change_taken_as_resolved": "7%"}, "dielectric constant κ": {"bar": "missed, with an error in a change of 37% (45% among films), against a bar of 15% and 90% for predicting no change", "least_change_taken_as_resolved": "57%"}, "mean bond length": {"bar": "missed, with an error in a change of 2.7% among films, against a bar of 2% and 22% for predicting no change", "least_change_taken_as_resolved": "4%"}, "mean coordination number": {"bar": "missed, with an error in a change of 13% (15% among films), against a bar of 10% and 69% for predicting no change", "least_change_taken_as_resolved": "17%"}}}, "atoms_in_the_cell": {"Ga": 15, "In": 21, "O": 58, "Zn": 4}, "density_g_per_cm3": 6.146, "youngs_modulus_gpa": 107.483, "mean_coordination": 4.925, "mean_bond_length_angstrom": 2.05, "formation_energy_ev_per_atom": -1.835, "static_dielectric_constant": 16.638, "refractive_index": 2.09, "bulk_modulus_gpa": 111.929, "shear_modulus_gpa": 40.107, "electronic_dielectric_constant": 4.145, "hse06_gap_between_levels_at_gamma_ev": 2.444, "failures": [], "structure_from_the_learned_potential": {"cubic_cell_side_angstrom": 10.806, "positions_angstrom": {"Ga": [[2.471, 9.537, 1.805], [5.135, 6.157, 10.22], [9.8, 1.886, 10.601], [6.205, 2.524, 5.866], [1.073, 0.051, 5.299], [2.525, 5.529, 6.84], [8.562, 9.867, 1.3], [7.468, 10.769, 4.01], [5.477, 5.991, 3.307], [3.61, 0.166, 6.859], [4.655, 7.902, 7.487], [4.739, 3.296, 8.611], [8.708, 5.428, 4.757], [3.659, 9.002, 10.022], [0.367, 0.792, 2.244]], "In": [[10.46, 8.314, 3.093], [2.095, 3.44, 3.753], [9.606, 2.134, 7.625], [7.924, 4.294, 10.14], [7.248, 2.931, 2.511], [2.938, 8.122, 4.608], [2.43, 0.934, 10.014], [7.768, 6.771, 1.584], [10.307, 6.864, 10.287], [4.277, 1.092, 3.825], [7.539, 7.939, 4.659], [0.195, 9.913, 8.564], [7.759, 7.881, 8.838], [2.426, 6.422, 1.616], [1.712, 4.132, 9.683], [6.609, 0.036, 7.244], [10.744, 7.77, 6.419], [9.585, 2.522, 4.662], [6.192, 0.609, 10.305], [10.379, 4.132, 1.78], [4.562, 3.51, 1.002]], "O": [[8.551, 9.449, 3.157], [3.716, 6.447, 3.44], [4.237, 10.681, 10.472], [7.817, 1.667, 6.356], [0.452, 10.336, 3.596], [6.379, 7.264, 7.361], [5.877, 0.017, 3.137], [9.811, 0.393, 1.0], [3.51, 9.696, 3.312], [8.901, 6.918, 5.991], [8.499, 2.448, 9.303], [0.062, 1.607, 6.014], [10.706, 9.83, 6.514], [9.31, 8.21, 0.889], [7.238, 9.748, 5.536], [4.18, 7.42, 9.211], [5.581, 3.84, 6.954], [0.284, 2.426, 3.087], [6.709, 5.86, 4.795], [0.422, 3.551, 8.082], [8.4, 1.39, 3.457], [3.758, 8.391, 0.983], [3.545, 2.643, 2.559], [5.65, 1.628, 8.564], [5.84, 4.483, 9.692], [5.879, 2.817, 4.119], [8.834, 5.774, 8.861], [8.892, 4.125, 3.442], [10.742, 0.993, 9.173], [9.896, 8.189, 8.712], [5.048, 0.969, 5.938], [9.181, 5.518, 0.684], [0.927, 7.6, 4.605], [3.278, 4.592, 8.259], [4.712, 9.701, 7.688], [1.854, 0.361, 1.219], [2.6, 1.295, 7.872], [1.257, 4.996, 2.616], [8.97, 6.801, 3.395], [6.115, 2.208, 0.875], [0.525, 2.926, 0.215], [9.224, 4.141, 6.069], [6.293, 4.932, 2.024], [1.982, 9.617, 9.519], [1.243, 8.157, 1.783], [1.259, 5.931, 10.618], [6.853, 9.921, 0.776], [2.422, 1.452, 4.868], [6.279, 7.678, 2.865], [0.93, 6.278, 7.429], [2.524, 9.781, 5.95], [3.659, 6.948, 6.283], [3.932, 5.439, 0.586], [7.473, 9.984, 8.881], [6.748, 7.007, 10.525], [2.159, 4.185, 5.66], [8.725, 3.008, 0.954], [3.415, 2.82, 10.12]], "Zn": [[5.371, 9.276, 2.034], [10.127, 5.1, 7.54], [1.731, 2.636, 6.753], [6.23, 5.53, 6.654]]}}, "structure_relaxed_by_dft": {"cubic_cell_side_angstrom": 10.788, "positions_angstrom": {"Ga": [[2.47, 9.525, 1.796], [5.116, 6.142, 10.201], [9.784, 1.886, 10.576], [6.199, 2.519, 5.841], [1.072, 0.055, 5.294], [2.525, 5.527, 6.832], [8.538, 9.846, 1.298], [7.452, 10.75, 4.006], [5.464, 5.961, 3.317], [3.603, 0.167, 6.85], [4.653, 7.893, 7.467], [4.724, 3.277, 8.591], [8.696, 5.417, 4.756], [3.652, 8.996, 9.991], [0.361, 0.796, 2.24]], "In": [[10.435, 8.301, 3.089], [2.094, 3.432, 3.747], [9.592, 2.164, 7.608], [7.898, 4.279, 10.131], [7.24, 2.923, 2.495], [2.928, 8.097, 4.596], [2.407, 0.946, 9.998], [7.747, 6.753, 1.586], [10.293, 6.851, 10.274], [4.263, 1.078, 3.813], [7.514, 7.915, 4.676], [0.169, 9.904, 8.563], [7.75, 7.864, 8.828], [2.424, 6.417, 1.61], [1.725, 4.132, 9.673], [6.603, 0.041, 7.239], [10.733, 7.769, 6.415], [9.562, 2.511, 4.656], [6.186, 0.599, 10.283], [10.367, 4.13, 1.779], [4.557, 3.491, 0.995]], "O": [[8.533, 9.424, 3.162], [3.695, 6.42, 3.435], [4.225, 10.679, 10.466], [7.82, 1.654, 6.329], [0.444, 10.312, 3.592], [6.387, 7.277, 7.323], [5.869, 0.026, 3.112], [9.794, 0.384, 0.987], [3.5, 9.683, 3.318], [8.896, 6.906, 5.997], [8.469, 2.439, 9.279], [0.066, 1.61, 6.009], [10.68, 9.825, 6.507], [9.293, 8.19, 0.884], [7.191, 9.727, 5.534], [4.163, 7.398, 9.184], [5.57, 3.83, 6.939], [0.281, 2.43, 3.087], [6.7, 5.831, 4.802], [0.421, 3.561, 8.084], [8.392, 1.382, 3.44], [3.757, 8.366, 0.977], [3.537, 2.627, 2.547], [5.65, 1.614, 8.537], [5.828, 4.471, 9.671], [5.865, 2.829, 4.091], [8.786, 5.766, 8.847], [8.876, 4.115, 3.435], [10.741, 1.009, 9.15], [9.884, 8.169, 8.693], [5.043, 0.96, 5.909], [9.173, 5.507, 0.682], [0.918, 7.578, 4.597], [3.283, 4.594, 8.249], [4.709, 9.694, 7.707], [1.854, 0.37, 1.216], [2.618, 1.322, 7.866], [1.262, 4.99, 2.615], [8.952, 6.79, 3.392], [6.128, 2.21, 0.845], [0.542, 2.921, 0.217], [9.204, 4.126, 6.074], [6.302, 4.931, 2.006], [1.974, 9.611, 9.486], [1.231, 8.143, 1.775], [1.267, 5.928, 10.6], [6.828, 9.88, 0.762], [2.419, 1.451, 4.859], [6.258, 7.661, 2.884], [0.933, 6.281, 7.43], [2.519, 9.746, 5.948], [3.664, 6.935, 6.256], [3.916, 5.418, 0.592], [7.487, 9.97, 8.87], [6.726, 7.004, 10.511], [2.156, 4.187, 5.646], [8.721, 2.996, 0.954], [3.419, 2.813, 10.101]], "Zn": [[5.359, 9.249, 2.028], [10.102, 5.111, 7.537], [1.725, 2.641, 6.745], [6.24, 5.516, 6.677]]}}, "run_times": ["r²SCAN response to a field in our DFT code, 4 runs (98 atoms): 26 to 33 s each on one H100."]}